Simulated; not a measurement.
{"formula": "CaLaNS", "space_group": "R3m", "property": "elastic stiffness", "method": {"name": "r²SCAN, from the stresses under strains of about 1% with the atoms relaxed, at 0 K", "program": "dft", "known_error": "In our tests of r²SCAN on semiconductors and insulators without moments, the bulk modulus was typically 6% from the measured one (167 crystals), and the shear modulus 4%, mostly too high (57)."}, "notes": ["The constants are the independent ones, in Voigt's notation, with x along a and y in the plane of a and b.", "The first three moduli are a polycrystal's, as Hill's means of Reuss's and Voigt's bounds, and they give the sound speeds and the Debye temperature. The hydrostatic bulk modulus is a single crystal's, in the limit of zero pressure. The minimum conductivity is Cahill's estimate of what vibrations alone would carry in the same solid fully disordered, at high temperature, and isn't the crystal's.", "An elastically stable crystal can still have unstable vibrations.", "The remaining notes are on the crystal's structure and ground state.", "The gap in r²SCAN is typically 20 to 30% too narrow, by our tests."], "values": {"bulk_modulus_GPa": 84.3, "shear_modulus_GPa": 40.1, "young_modulus_GPa": 104, "poisson_ratio": 0.29, "elastically_stable": true, "elastic_constants_GPa": {"C11": 136, "C12": 71.6, "C13": 49.4, "C33": 146, "C44": 46.8, "C14": -8.1}, "density_g_per_cm3": 4.5, "hydrostatic_bulk_modulus_GPa": 84.2, "bulk_modulus_bounds_GPa": [84.2, 84.3], "shear_modulus_bounds_GPa": [38.6, 41.7], "universal_anisotropy_index": 0.4, "bulk_over_shear_modulus": 2.1, "young_moduli_along_x_y_z_GPa": [90.9, 90.9, 123], "linear_compressibilities_along_x_y_z_per_TPa": [3.8, 3.8, 4.26], "longitudinal_sound_speed_km_per_s": 5.53, "transverse_sound_speed_km_per_s": 2.99, "mean_sound_speed_km_per_s": 3.33, "debye_temperature_K": 361, "minimum_lattice_thermal_conductivity_W_per_m_K": 0.85}, "structure": {"cell": {"a": 3.855, "c": 19.351}, "sites": [["Ca", "3a", 0, 0, 0], ["La", "3a", 0, 0, 0.4754], ["N", "3a", 0, 0, 0.7494], ["S", "3a", 0, 0, 0.2471]], "relaxed_in": "r²SCAN", "starting_structure": "a calculated one from the Alexandria database"}, "ground_state": {"method": "r²SCAN", "program": "dft", "energy_above_hull_meV_per_atom": 65, "magnetic_order": "none"}, "run_times": {"this_property": ["r²SCAN relaxation in a fixed cell for the elastic constants, 5 runs (4 atoms, 256 k-points): from 8 s (2 steps) to 26 s (5 steps) on 4 vCPUs (AMD EPYC), summing to 1.7 min."]}}